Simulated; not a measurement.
{"formula": "Pb3Cr2(PO4)4", "space_group": "P2_1/c", "property": "magnetic ordering temperature, exchange couplings and magnons", "method": {"name": "r²SCAN+U (U = 1 eV on Cr) fit to collinear orders' energies, with a classical Monte Carlo", "program": "The DFT code and UppASD 6.0.2", "known_error": "On oxides and fluorides with a U it was mostly too low, and came within a quarter of the measured ordering temperature for 7 of 9 in our first test but only 1 of 11 in a second, where it gave 0.1 to 2 times the measured one, and it was far too high for a ferromagnetic iodide."}, "notes": ["These values belong to the calculated collinear order, which may well not be the real one, and another order would have others.", "The couplings are from the energies of collinear orders, with the relaxed crystal held. 24 runs were made, in cells of up to 100 atoms. The k-meshes have 8 to 16 points.", "The model leaves out anisotropy, which can hold a collinear order against a small gain.", "The Curie–Weiss temperature is much rougher than an ordering temperature, and can have the wrong sign where couplings compete.", "A coupling's neighbours are the number of such pairs that an atom of its first site has, on average.", "With the same couplings, quantum spins S would have mean-field and Curie–Weiss temperatures (S + 1)/S times as large as these classical ones.", "With a U the couplings and magnons may still be too strong. Classical spins order too low, which can hide that in the temperature.", "The values leave out spin–orbit coupling.", "The remaining notes are on the crystal's structure and ground state.", "In our tests on oxides, the gap in r²SCAN with a U missed measured ones by 0.5 eV on average, and was about as often too wide as too narrow.", "r²SCAN+U can choose the wrong magnetic order, or give one to a crystal that really has none."], "caution": "Some of these results are doubtful; see the notes after them.", "structure": {"cell": {"a": 8.97, "b": 9.004, "c": 9.311, "beta": 116.79}, "sites": [["Pb", "2a", 0, 0, 0], ["Pb", "4e", 0.2996, 0.2069, 0.5289], ["Cr", "4e", 0.248, 0.631, 0.2447], ["P", "4e", 0.0193, 0.6381, 0.8441], ["P", "4e", 0.4251, 0.5894, 0.6403], ["O", "4e", 0.0803, 0.0033, 0.7574], ["O", "4e", 0.0939, 0.7053, 0.7371], ["O", "4e", 0.1001, 0.2478, 0.6343], ["O", "4e", 0.1563, 0.5894, 0.0086], ["O", "4e", 0.3133, 0.0428, 0.1281], ["O", "4e", 0.3881, 0.0461, 0.7592], ["O", "4e", 0.3914, 0.6507, 0.4764], ["O", "4e", 0.4096, 0.7171, 0.7439]], "relaxed_in": "r²SCAN+U (U = 1 eV on Cr)", "starting_structure": "a measured one from the Crystallography Open Database"}, "values": {"neel_temperature_K": null, "mean_field_temperature_K": null, "curie_weiss_temperature_K": -11, "model_keeps_the_order": false, "magnon_bandwidth_meV": null, "mean_spins_with_what_they_induce_μB": {"Cr": 3.0}, "chief_couplings": [{"pair": "Cr–Cr", "distance_Å": 5.12, "neighbours": 2, "spins": "opposed", "J_meV": -0.52}, {"pair": "Cr–Cr", "distance_Å": 5.28, "neighbours": 1, "spins": "parallel", "J_meV": -0.57}, {"pair": "Cr–Cr", "distance_Å": 5.41, "neighbours": 1, "spins": "parallel", "J_meV": -0.2}, {"pair": "Cr–Cr", "distance_Å": 6.36, "neighbours": 2, "spins": "opposed", "J_meV": -0.42}, {"pair": "Cr–Cr", "distance_Å": 6.36, "neighbours": 2, "spins": "opposed", "J_meV": -0.09}, {"pair": "Cr–Cr", "distance_Å": 8.19, "neighbours": 1, "spins": "parallel", "J_meV": 0.0}, {"pair": "Cr–Cr", "distance_Å": 8.29, "neighbours": 2, "spins": "opposed", "J_meV": -0.01}, {"pair": "Cr–Cr", "distance_Å": 8.31, "neighbours": 2, "spins": "opposed", "J_meV": -0.01}, {"pair": "Cr–Cr", "distance_Å": 8.97, "neighbours": 2, "spins": "parallel", "J_meV": -0.01}, {"pair": "Cr–Cr", "distance_Å": 9.0, "neighbours": 2, "spins": "parallel", "J_meV": -0.01}]}, "ground_state": {"method": "r²SCAN+U", "program": "dft", "energy_above_hull_meV_per_atom": 0, "magnetic_order": "antiferromagnetic"}, "notes_on_the_results": {"notes": ["They are fitted to E = −Σ J e·e over pairs of unit vectors, so a positive J favours parallel spins. There are 15 couplings, out to 9.4 Å, which take in those of longer bonds. Of the couplings, 5 are too small to tell from none, and taken as none. The fit misses the energies by 0.00 meV per spin, where those energies span 2.1 meV per spin.", "All of one atom's couplings add up to: Cr +1.27 meV. In such a sum each counts as positive where it favours this order. In the model, parallel spins lie 2.1 meV per spin above this order, with the structure held.", "Cooled in UppASD, the model ends in a spiral or canted state, 0.08 meV per spin below this order. That gain is 11.1% of the cooled state's energy. In that state the Cr–Cr pairs at 5.12 Å that are opposed in this order have a mean cosine of −0.62, and the Cr–Cr pairs at 5.28 Å that are parallel in this order have a mean cosine of −0.04.", "In a classical Monte Carlo (UppASD) the cooled state orders at 1.8 K, against 5.5 K in mean field. Since that state isn't the collinear order that was calculated, neither of its temperatures is given as a value."]}, "run_times": {"this_property": ["r²SCAN+U single point, 24 runs (spin-polarised): from 19 s (50 atoms, 16 k-points) to 64 s (100 atoms, 12 k-points) on 16 vCPUs, summing to 15 min.", "UppASD, classical Heisenberg Monte Carlo temperature scan with the model's ground state (4 spins and 34 couplings per cell, supercells of some thousands of spins): 18 s on 16 vCPUs (Intel Xeon).", "Together these used 4.1 vCPU-hours."]}}